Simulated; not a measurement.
{"formula": "YBiO3", "space_group": "C2/m", "property": "elastic stiffness", "method": {"name": "r²SCAN, from the stresses under small strains with the atoms relaxed, at 0 K", "program": "dft", "known_error": "In our tests of r²SCAN on semiconductors and insulators without moments, the bulk modulus was typically 6% from the measured one (167 crystals), and the shear modulus 4%, mostly too high (57)."}, "notes": ["The values leave out spin–orbit coupling.", "The remaining notes are on the crystal's structure and ground state.", "With spin–orbit coupling a gap in r²SCAN is usually too narrow, so it needn't be nearer the real one than the gap without."], "caution": "Some of these results are doubtful; see the notes after them.", "values": {"bulk_modulus_GPa": null, "shear_modulus_GPa": null, "young_modulus_GPa": null, "poisson_ratio": null, "elastically_stable": null, "elastic_constants_GPa": null, "density_g_per_cm3": 7.09}, "structure": {"cell": {"a": 12.012, "b": 4.039, "c": 6.728, "beta": 97.13}, "sites": [["Y", "4i", 0.1298, 0, 0.4111], ["Bi", "4i", 0.3681, 0, 0.1423], ["O", "4i", 0.052, 0, 0.7092], ["O", "4i", 0.1894, 0, 0.1058], ["O", "4i", 0.3304, 0, 0.466]], "relaxed_in": "r²SCAN", "starting_structure": "a calculated one from the Alexandria database"}, "ground_state": {"method": "r²SCAN", "program": "dft", "energy_above_hull_meV_per_atom": 74, "magnetic_order": "none"}, "notes_on_the_results": {"notes": ["A strain of about 1% moves atoms by up to 0.28 Å, and that cell ends about 11 meV per atom below the relaxed crystal. So the crystal is unstable, or only a small barrier keeps it from a lower structure, and there are no reliable elastic constants. Atoms of the site O2, counting that element's sites in the structure's order, move furthest, one of them roughly along b, under the strain ε₅ = −1.5%, ε₆ = +1.5% (x along a and y in the plane of a and b).", "A linear fit to the stresses all the same gives, in GPa, C₁₁ = 150, C₁₂ = 66.7, C₁₃ = 57.7, C₂₂ = 112, C₂₃ = 47.7, C₃₃ = 117, C₄₄ = 30.3, C₅₅ = 44.9, C₆₆ = 23.0, C₁₅ = −5.2, C₂₅ = 28.9, C₃₅ = 28.8, C₄₆ = 6.7 (atoms relaxed under strains of about 1%, x along a and y in the plane of a and b). Hill's mean of those gives a bulk modulus of 71.4 GPa and a shear modulus of 29.6 GPa. These numbers may be far off, and don't count as results.", "That fit includes the lower structure's stress, so its numbers aren't this crystal's.", "The remaining notes are on the crystal's structure and ground state.", "Another structure of this formula, one built by analogy in space group C2/c, lies 23 meV per atom below the crystal.", "Without spin–orbit coupling, a wide gap in r²SCAN of an oxide of Bi is typically within about 10% of the measured edge of absorption."]}, "run_times": {"this_property": ["r²SCAN relaxation in a fixed cell for the elastic constants, 8 runs (10 atoms, 120 k-points): from 9 s (6 steps) to 25 s (9 steps) on 16 vCPUs (AMD EPYC), summing to 2.3 min."]}}